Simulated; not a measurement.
{"formula": "BaTm2O4", "space_group": "Pnma", "property": "electronic permittivity and Born charges", "method": {"name": "HSE06 perturbation theory, with the ions held, on the structure from r²SCAN", "program": "our DFT code", "known_error": "In our tests of HSE06 on 19 crystals without moments, the electronic permittivity was typically 2% from the measured one, and at worst 35% too low, but no tested crystal had 4f in the core."}, "notes": ["The indices and the reflectance, at normal incidence, hold well below the gap and above the vibrations, and the polarisability is by Clausius and Mossotti's relation. A single permittivity is a mean over directions, and the single index and the reflectance follow from the mean electronic permittivity. The principal indices are listed lowest first, and the birefringence is their spread.", "Tensors have x along a and y in the plane of a and b, and a Born tensor is that of the atom at its site's listed position, with a row for each direction of the field. An element's sites are numbered in the structure's order.", "The structure's stability wasn't tested in HSE06.", "The remaining notes are on the crystal's structure and ground state.", "Tm is calculated as trivalent, with its 4f electrons held in the core, so their moment and levels are left out. Its PAW file is pslibrary's, regenerated with an added f projector that was set by agreement with VASP.", "Tm's empty 4f level may really lie below the conduction band, and narrow the gap.", "The gap in r²SCAN is usually too narrow, unless a real 4f level lies inside it."], "caution": "Some of these results are doubtful; see the notes after them.", "values": {"electronic_permittivity": 3.81, "refractive_index": 1.95, "principal_refractive_indices": [1.943, 1.943, 1.966], "birefringence": 0.023, "reflectance_below_the_gap": 0.104, "electronic_polarisability_Å3_per_formula_unit": 12.0, "electronic_permittivity_tensor": [[3.78, 0, 0], [0, 3.86, 0], [0, 0, 3.78]], "born_charges_e": [{"site": "Ba", "mean": 2.68, "tensor": [[2.92, 0, 0.1], [0, 2.53, 0], [0.09, 0, 2.59]]}, {"site": "Tm1", "mean": 3.74, "tensor": [[3.46, 0, -0.12], [0, 3.91, 0], [-0.15, 0, 3.85]]}, {"site": "Tm2", "mean": 3.69, "tensor": [[3.52, 0, -0.2], [0, 4.02, 0], [-0.14, 0, 3.52]]}, {"site": "O1", "mean": -2.55, "tensor": [[-2.48, 0, -0.15], [0, -2.71, 0], [0, 0, -2.46]]}, {"site": "O2", "mean": -2.52, "tensor": [[-2.87, 0, -0.09], [0, -2.62, 0], [-0.08, 0, -2.07]]}, {"site": "O3", "mean": -2.53, "tensor": [[-2.37, 0, 0.11], [0, -2.7, 0], [0.13, 0, -2.51]]}, {"site": "O4", "mean": -2.51, "tensor": [[-2.19, 0, 0.24], [0, -2.43, 0], [0.35, 0, -2.91]]}]}, "structure": {"cell": {"a": 10.304, "b": 3.39, "c": 11.943}, "sites": [["Ba", "4c", 0.2466, 0.25, 0.1497], ["Tm", "4c", 0.0725, 0.25, 0.3894], ["Tm", "4c", 0.0781, 0.25, 0.892], ["O", "4c", 0.0695, 0.25, 0.5737], ["O", "4c", 0.2908, 0.25, 0.8453], ["O", "4c", 0.3866, 0.25, 0.5176], ["O", "4c", 0.4808, 0.25, 0.2828]], "relaxed_in": "r²SCAN", "starting_structure": "a calculated one from the Materials Project"}, "ground_state": {"method": "r²SCAN", "program": "our DFT code", "energy_above_hull_meV_per_atom": 0, "magnetic_order_without_4f_moments": "none"}, "notes_on_the_results": {"notes": ["The field's k-mesh was a little too coarse. So HSE06's response is corrected by two thirds of the change that r²SCAN shows from that mesh to a converged one, since HSE06's electronic permittivity changed by about that share in our tests. Uncorrected, the mean electronic permittivity is 3.76.", "The remaining notes are on the crystal's structure and ground state.", "Learned potentials relaxed some other structures of this formula and put them higher, and DFT didn't calculate them, so one may still be lower."]}, "run_times": {"this_property": ["Our DFT code, HSE06 single point (28 atoms, 6 k-points): 78 s on 16 vCPUs (AMD EPYC).", "Our DFT code, HSE06 DFPT permittivity and Born charges with their ground state (28 atoms, 6 k-points): 10 min on 16 vCPUs (Intel Xeon).", "Our DFT code, r²SCAN DFPT permittivity and Born charges with their ground state, 2 runs (28 atoms): 78 s (6 k-points) and 8.1 min (24 k-points, 160-point k-mesh for the field's response in a reduced basis) on 16 vCPUs.", "Together these used 5.6 vCPU-hours."]}}